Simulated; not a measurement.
{"formula": "Na5SrCl7", "space_group": "Cmcm", "property": "effective masses", "method": {"name": "r²SCAN without spin–orbit coupling or phonons, as the bare bands' conductivity masses, averaged over each edge's carriers at 300 K", "program": "The DFT code and BoltzTraP2 26.3.1", "known_error": "We have no test on bands as narrow as its holes', whose masses depend strongly on the functional, and whose real carriers often hop as small polarons, while in our tests the electrons' masses of 12 semiconductors were 8% off HSE06's."}, "notes": ["A carrier's mass is the harmonic mean over directions.", "The distance to the next band is the least at one k-point, among the states within 0.1 eV of the edge.", "A density-of-states mass gives the effective density of states at 300 K, and can lie under the conductivity mass where a band isn't parabolic.", "The remaining notes are on the crystal's structure and ground state.", "The gap of a halide in r²SCAN is typically 25 to 35% too narrow, by our tests."], "structure": {"cell": {"a": 3.998, "b": 13.071, "c": 23.345}, "sites": [["Na", "4a", 0, 0, 0], ["Na", "8f", 0, 0.2758, 0.0713], ["Na", "8f", 0, 0.4582, 0.6435], ["Sr", "4c", 0, 0.7948, 0.25], ["Cl", "4c", 0, 0.4532, 0.25], ["Cl", "8f", 0, 0.0933, 0.6114], ["Cl", "8f", 0, 0.1867, 0.1767], ["Cl", "8f", 0, 0.3646, 0.5361]], "relaxed_in": "r²SCAN", "starting_structure": "a calculated one from the Alexandria database"}, "values": {"electron_mass_mₑ": 0.49, "electron_masses_by_direction_mₑ": {"along a": 0.42, "along c": 0.54, "along b": 0.55}, "electron_density_of_states_mass_mₑ": 0.5, "effective_density_of_conduction_states_at_300_K_per_cm3": 8.9e+18, "conduction_bottom_at": "Γ", "distance_to_the_next_conduction_band_eV": 0.0, "hole_mass_mₑ": 3.6, "hole_masses_by_direction_mₑ": {"along c": 2.4, "along b": 4.5, "along a": 5.2}, "hole_density_of_states_mass_mₑ": 3.1, "effective_density_of_valence_states_at_300_K_per_cm3": 1.4e+20, "valence_top_at": "Γ", "distance_to_the_next_valence_band_eV": 0.0}, "ground_state": {"method": "r²SCAN", "program": "dft", "energy_above_hull_meV_per_atom": 13, "magnetic_order": "none"}, "run_times": {"this_property": ["r²SCAN single point with band energies, 6 runs (26 atoms, 20 k-points): from 22 s (bands at 158 k-points) to 49 s (bands at 320 k-points) on 16 vCPUs (Intel Xeon), summing to 3.6 min.", "BoltzTraP2, band interpolation and Boltzmann transport (26 atoms, 18 bands, 368 irreducible k-points): 13 s on 4 vCPUs (AMD EPYC).", "Together these used 59 vCPU-minutes."]}}